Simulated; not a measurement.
{"formula": "Ca2GeS4", "space_group": "Ama2", "property": "elastic stiffness", "method": {"name": "r²SCAN, from the stresses under strains of about 1% with the atoms relaxed, at 0 K", "program": "dft", "known_error": "In our tests of r²SCAN on semiconductors and insulators without moments, the bulk modulus was typically 6% from the measured one (167 crystals), and the shear modulus 4%, mostly too high (57)."}, "notes": ["The constants are the independent ones, in Voigt's notation, with x along a and y in the plane of a and b.", "The first three moduli are a polycrystal's, as Hill's means of Reuss's and Voigt's bounds, and they give the sound speeds and the Debye temperature. The hydrostatic bulk modulus is a single crystal's, in the limit of zero pressure. The minimum conductivity is Cahill's estimate of what vibrations alone would carry in the same solid fully disordered, at high temperature, and isn't the crystal's.", "An elastically stable crystal can still have unstable vibrations.", "The remaining notes are on the crystal's structure and ground state.", "The gap in r²SCAN is typically 20 to 30% too narrow, by our tests."], "caution": "The crystal's structure or ground state is in some doubt; see the notes after the results.", "structure": {"cell": {"a": 9.551, "b": 9.92, "c": 6.875}, "sites": [["Ca", "4a", 0, 0, 0], ["Ca", "4b", 0.25, 0.1893, 0.4501], ["Ge", "4b", 0.25, 0.2717, 0.9642], ["S", "4b", 0.25, 0.0736, 0.809], ["S", "4b", 0.25, 0.4321, 0.7389], ["S", "8c", 0.0621, 0.2716, 0.152]], "relaxed_in": "r²SCAN", "starting_structure": "a calculated one from the Open Quantum Materials Database"}, "values": {"bulk_modulus_GPa": 40.5, "shear_modulus_GPa": 19.3, "young_modulus_GPa": 50.0, "poisson_ratio": 0.29, "elastically_stable": true, "elastic_constants_GPa": {"C11": 61.6, "C12": 23.9, "C13": 36.4, "C22": 63.1, "C23": 17.6, "C33": 91.0, "C44": 21.2, "C55": 16.3, "C66": 16.2}, "density_g_per_cm3": 2.87, "hydrostatic_bulk_modulus_GPa": 39.8, "bulk_modulus_bounds_GPa": [39.8, 41.3], "shear_modulus_bounds_GPa": [18.7, 19.9], "universal_anisotropy_index": 0.36, "bulk_over_shear_modulus": 2.1, "young_moduli_along_x_y_z_GPa": [42.3, 53.7, 69.3], "linear_compressibilities_along_x_y_z_per_TPa": [8.8, 11.0, 5.34], "longitudinal_sound_speed_km_per_s": 4.81, "transverse_sound_speed_km_per_s": 2.6, "mean_sound_speed_km_per_s": 2.9, "debye_temperature_K": 302, "minimum_lattice_thermal_conductivity_W_per_m_K": 0.68}, "measured": ["Measured on Ca2GeS4 (orthorhombic, Pnma): density 2.66 g/cm³ (calculated from X-ray cell)."], "ground_state": {"method": "r²SCAN", "program": "dft", "energy_above_hull_meV_per_atom": 40, "magnetic_order": "none"}, "notes_on_the_results": {"notes": ["The remaining notes are on the crystal's structure and ground state.", "The crystal lies 40 meV per atom above another structure of this formula, one from the Materials Project in space group Pnma."]}, "run_times": {"this_property": ["r²SCAN relaxation in a fixed cell for the elastic constants, 7 runs (14 atoms, 63 k-points): from 9 s (2 steps) to 36 s (5 steps) on 16 vCPUs, summing to 2.0 min."]}}